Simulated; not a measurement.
{"formula": "Rb2Ag2ZrSe3S", "space_group": "P1", "property": "spin–orbit splittings at the band edges", "method": {"name": "r²SCAN with spin–orbit coupling", "program": "dft", "known_error": "In our tests on 11 semiconductors with no atom heavier than tellurium, r²SCAN's split-off energies were typically 5% under the measured ones (in Carrier and Wei, arXiv:cond-mat/0403409), while its gaps are usually too narrow, and its spin splittings have had only one test against measurement (Sakano et al., arXiv:1205.3005)."}, "notes": ["The bands, and so the gap, were made self-consistent with spin–orbit coupling, with no atom moved.", "Coordinates of k are in the reciprocal axes of the conventional cell.", "The remaining notes are on the crystal's structure and ground state.", "r²SCAN+rVV10 puts Cu's and Ag's filled d levels too high, so such a compound's gap is typically 0.6 to 1.1 eV too narrow, and can close."], "structure": {"cell": {"a": 6.141, "b": 6.158, "c": 7.515, "alpha": 65.92, "beta": 90.05, "gamma": 89.41}, "sites": [["Rb", "1a", 0, 0, 0], ["Rb", "1a", 0.4675, 0.504, -0.0031], ["Ag", "1a", 0.2334, 0.5029, 0.5058], ["Ag", "1a", 0.747, 0.9927, 0.5075], ["Zr", "1a", 0.7352, 0.4965, 0.5035], ["Se", "1a", 0.4981, 0.8463, 0.2847], ["Se", "1a", 0.5024, 0.1504, 0.7249], ["Se", "1a", 0.9717, 0.3717, 0.2808], ["S", "1a", 0.9589, 0.6122, 0.7144]], "relaxed_in": "r²SCAN+rVV10", "starting_structure": "a calculated one from the Open Quantum Materials Database"}, "values": {"r²SCAN_gap_without_the_coupling_eV": 2.22, "r²SCAN_gap_with_the_coupling_eV": 2.21, "valence_top_at": "near k = (−0.49, 0.49, 0.31)", "conduction_bottom_at": "Γ", "valence_spin_splitting_meV": 23, "valence_spin_splitting_coefficient_α_eV_Å": 0.11, "conduction_spin_splitting_meV": 0, "conduction_spin_splitting_coefficient_α_eV_Å": "under 0.05"}, "ground_state": {"method": "r²SCAN+rVV10", "program": "dft", "energy_above_hull_meV_per_atom": 24, "magnetic_order": "none"}, "notes_on_the_results": {"notes": ["Without the coupling, neither edge is a threefold level that lies clear of the other bands, so no split-off energy is given.", "Spins at the valence edge: the band's two branches lie 23 meV apart. The edge lies 0.166 Å⁻¹ from the zone-boundary point k = (0.5, 0.5, 0.5), where time reversal makes them meet, and 12 meV higher than the band there. Near that point they part by 2αk, with a linear coefficient α of 0.11 eV Å roughly along [0 1 −3] and next to nothing across it. The spins keep mostly to one axis, roughly along [1 −2 2]. Their component along it makes up 91% of their squared length, with each direction of k weighted by its splitting squared. Rashba's pattern makes up 37% of the spins' squared length, with the same weights.", "Spins at the conduction edge: the band's two branches lie within 1 meV of each other. Near Γ they have no splitting that is linear in k, or one with a coefficient under 0.05 eV Å. The fit gives about 0.036, which is too small to be resolved here."]}, "run_times": {"this_property": ["r²SCAN single point (9 atoms, 36 k-points): 14 s on 4 vCPUs (AMD EPYC).", "r²SCAN single point (9 atoms, 160 k-points): 12 s on 16 vCPUs (AMD EPYC).", "r²SCAN single point with band energies (9 atoms, 36 k-points, bands at 154 k-points): 18 s on 16 vCPUs (AMD EPYC).", "r²SCAN single point with band energies (9 atoms, 36 k-points, bands at 21 k-points): 14 s on 4 vCPUs (AMD EPYC).", "r²SCAN+SOC single point with band energies (9 atoms, 36 k-points, with a search for the band edges over many further k-points): 73 s on 16 vCPUs (AMD EPYC).", "Together these used 29 vCPU-minutes."]}}